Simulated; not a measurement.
{"formula": "LaRh2", "space_group": "Fd-3m", "property": "core-level binding energy in X-ray photoemission", "of": {"line": "La 3d5/2"}, "method": {"name": "HSE06 without the valence electrons' spin–orbit coupling, with a core electron lifted to the Fermi level on one atom in a supercell of 48 atoms, and the valence electrons relaxed (ΔSCF)", "program": "dft", "known_error": "In our tests without moments, this calculation in HSE06 put 15 measured lines of elements past Ti too low by 0.4 to 2.8 eV, so only differences between one element's crystals should be set against measurements."}, "notes": ["A real line of La is often split, since a hole can change the filling of the f shell or couple to it, and this gives only one energy for it.", "The energies are the calculation's own, with no measured line to set their scale. In the supercell, the DFT code's search for a lower state of the electrons was off. Satellites, vibrations and surfaces are left out."], "structure": {"origin_choice": 2, "cell": {"a": 7.651}, "sites": [["La", "8a", 0.125, 0.125, 0.125], ["Rh", "16d", 0.5, 0.5, 0.5]], "relaxed_in": "r²SCAN", "starting_structure": "a measured one from the Crystallography Open Database"}, "values": {"binding_energy_from_the_fermi_level_eV": 826.58, "counted_from": "the Fermi level"}, "ground_state": {"method": "r²SCAN", "program": "dft", "energy_above_hull_meV_per_atom": 0, "magnetic_order": "none"}, "run_times": {"this_property": ["HSE06 single point (6 atoms, 6×6×6 k-mesh): 20 s on 16 vCPUs (AMD EPYC).", "HSE06 ΔSCF core-level binding energy from a ground state and a spin-polarised core-hole run (48 atoms, 3×3×3 k-mesh): 21 min on 32 vCPUs (AMD EPYC).", "r²SCAN single point (6 atoms, 6×6×6 k-mesh): 2 s on 4 vCPUs (AMD EPYC).", "r²SCAN ΔSCF core-level binding energy from a ground state and a spin-polarised core-hole run, with its SCF unconverged (48 atoms, 3×3×3 k-mesh): 4.3 min on 16 vCPUs (AMD EPYC).", "Together these used 13 vCPU-hours."]}}